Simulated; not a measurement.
{"reaction": "Rh(allyl)3 + H2 → Rh(allyl)2H + propene", "what": "Exchange of allyl in tris(allyl)rhodium with H2, in the gas", "ligands": {"allyl": "allyl"}, "about": "Each species is calculated as one uncharged molecule in vacuum, in its lowest form found, whatever its form in a real solid, liquid or vapour. Molecules are chosen to fill series, and some have never been made.", "series": ["Exchange of X in RhX3 with H2, in the gas"], "method": {"program": "The DFT code, in Gaussian basis sets, with all electrons and scalar relativity (X2C).", "structures": "Shapes, conformers and spins were searched with the learned potential OrbMol-v2. The lowest few of each spin were then relaxed in PBE0-D3(BJ), which also gave the harmonic vibrations. That used x2c-TZVPPall on C and H, and the energies' basis on other atoms.", "energies": "Single points on those structures, each with a search for lower electronic states, in x2c-TZVPPall (quadruple zeta from K on) with added diffuse functions, and with no counterpoise correction. Open shells are unrestricted, and so is a singlet where that lowers it. Each species has the spin that is lowest in ωB97M-V, which is the main method. ωB97M(2) is a double hybrid. Its second-order term can fail badly for a partly filled d shell, above all in the first row.", "CCSD(T)": "On restricted Hartree–Fock orbitals, in x2c-TZVPPall, plus MP2's change on going to x2c-QZVPPall with added diffuse functions. Hf to Hg instead have cc-pwCVTZ-PP and cc-pwCVQZ-PP, with core potentials. The valence is correlated, with any shells just under it, and the rest is frozen. It isn't extrapolated to a complete basis.", "thermal_terms": "An ideal gas at 1 bar, of rigid rotors with PBE0-D3(BJ)'s unscaled harmonic vibrations. The entropy of modes under about 100 cm⁻¹ is damped by Grimme's formula. Only one conformer counts, so entropies and free energies of floppy molecules are rough. All the methods share these terms, and the spin–orbit shift.", "charges_and_bond_orders": "Intrinsic charges and spin populations come from the DFT code's own form of intrinsic atomic orbitals, and bond orders are Wiberg–Mayer indices in similar orbitals.", "spin_orbit_coupling": "Its shift is that of self-consistent two-component PBE0, in a triple-zeta basis with spin–orbit core potentials on heavy atoms. A light degenerate radical has its first-order lowering instead, and a free F, Cl or Br atom has its hydride's shift plus that lowering (an atom's from the DFT code's built-in PBE atom)."}, "check_against_measurements": "This reaction counts as unchecked, as the check had too few cases like it. On 30 measured exchange enthalpies (nearly all the mean, per ligand, of replacing all of a centre's halides, methyls or hydrides with HF or water), ωB97M-V is off by a mean of 5 kJ/mol (11%), and passes the marks that were set beforehand.", "check_of_the_search": "Of 139 random reactions that were searched again, with 2.5 times the effort and other random starts, 0 of 263 species and 2 of 32 saddles came out over 4 kJ/mol lower. The largest fall in a barrier was 41 kJ/mol (13%). The reaction enthalpies moved by a mean of 0.1 kJ/mol (0.04%). That leaves out 1 whose repeat hadn't ended.", "products_less_reactants": {"enthalpy_at_298_K_kJ_per_mol": {"ωB97M-V": 8.6, "PBE0-D3(BJ)": 8.6, "r²SCAN-D4": 18.5, "ωB97M(2)": 33.8, "CCSD(T)": 22.3}, "agreement": "The 5 values agree on its sign. They span 25 kJ/mol, or 295% of ωB97M-V's.", "its_parts_kJ_per_mol": {"ωB97M-V electronic energy": -2.2, "spin–orbit shift": 0.2, "PBE0-D3(BJ) zero-point energy": 14.1, "heating to 298 K": -3.6}, "PBE0-D3(BJ)_entropy_at_298_K_J_per_mol_K": 74, "ωB97M-V_Gibbs_energy_at_1_bar_kJ_per_mol": {"298 K": -13, "500 K": -27, "700 K": -39}, "D3(BJ)_dispersion's_part_of_PBE0's_value_kJ_per_mol": 20.9}, "barrier": {"path": "One step, in the reactant's spin, in which one molecule of the co-reactant binds to the centre, and passes a hydrogen to the leaving ligand's donor atom. No other mechanism was searched, and one may be faster. Oxidative addition followed by reductive elimination, a common path on a centre with d electrons to spare, wasn't searched.", "search": "It's the lowest found in 32 tries with the learned potential OrbMol-v2, refined in PBE0-D3(BJ). Only the potential's own saddle, which lies close by, was followed downhill to both sides.", "check_against_measurements": "This kind of step is unchecked, as the check had no such case. A check on 9 measured activation energies (of β-hydride elimination from alkyls of B, Al and Ga, and of the decay of SiH4, Si2H6 and GeH4) missed its marks, as only 5 gave a saddle in PBE0. With ωB97M-V added for such saddles, 9 of the same cases give one, and ωB97M-V is off by a mean of 10 kJ/mol (6.3%), and most on Si2H6, whose saddle lies under its products. Its changes between like molecules are 83% off, and too few are clear for a verdict.", "from_the_separate_reactants_to_the_saddle_without_tunnelling": {"enthalpy_at_298_K_kJ_per_mol": {"ωB97M-V": 100.6, "PBE0-D3(BJ)": 89.2, "r²SCAN-D4": 94.4, "ωB97M(2)": 112.6, "CCSD(T)": 105.0}, "agreement": "The 5 values agree on its sign. They span 23 kJ/mol, or 23% of ωB97M-V's.", "its_parts_kJ_per_mol": {"ωB97M-V electronic energy": 97.0, "spin–orbit shift": 0.0, "PBE0-D3(BJ) zero-point energy": 9.6, "heating to 298 K": -6.0}, "PBE0-D3(BJ)_entropy_at_298_K_J_per_mol_K": -109, "ωB97M-V_Gibbs_energy_at_1_bar_kJ_per_mol": {"298 K": 133, "500 K": 157, "700 K": 182}, "D3(BJ)_dispersion's_part_of_PBE0's_value_kJ_per_mol": -3.0}, "saddle_in_PBE0-D3(BJ)": {"imaginary_wavenumber_cm⁻¹": 986, "breaking": [{"bond": "H–H", "length_Å": 1.07, "order": 0.37}, {"bond": "Rh–C", "length_Å": 2.276, "order": 0.38}], "forming": [{"bond": "C–H", "length_Å": 1.557, "order": 0.34}, {"bond": "Rh–H", "length_Å": 1.651, "order": 0.38}], "moving_hydrogen's_intrinsic_charge_e": 0.12, "centre's_intrinsic_charge_e": 0.72, "atoms_Å": "Rh 0.000 0.000 0.000; C -1.557 1.634 0.289; C -2.609 1.433 -0.719; C -3.891 1.184 -0.463; H -0.895 2.465 0.057; H -2.002 1.852 1.266; H -2.284 1.481 -1.755; H -4.262 1.114 0.555; H -4.608 1.032 -1.260; C -1.339 -1.555 -0.799; C 0.005 -1.838 -1.083; C 0.936 -1.978 -0.033; H -2.008 -1.290 -1.606; H -1.812 -1.983 0.076; H 0.367 -1.707 -2.097; H 1.989 -2.058 -0.276; H 0.642 -2.462 0.889; C 1.576 1.395 0.594; C 1.781 0.929 -0.718; C 0.812 1.120 -1.720; H 1.086 2.346 0.765; H 2.281 1.099 1.361; H 2.579 0.216 -0.897; H 0.216 2.025 -1.741; H 0.959 0.646 -2.682; H -0.523 -0.412 1.510; H -1.071 0.436 1.156"}}, "rates": {"method": "Transition-state theory for this one path, with no tunnelling or recrossing, for a free precursor molecule in 100 Pa of the co-reactant. It's capped where the step or its reverse would outrun the collisions of hard spheres 5 Å across. Oxidative addition followed by reductive elimination, a common path on a centre with d electrons to spare, wasn't searched. It's the forward rate alone, in the high-pressure limit, so a small molecule at a reactor's pressure can be far slower, and a surface far faster. The rates aren't checked against measurements, and an error of 10 kJ/mol changes one 8-fold at 300 °C. The methods share their entropies, whose error can be tenfold too, and isn't in the spread.", "200 °C": {"log10_of_the_rate_per_s": {"ωB97M-V": -7.0, "PBE0-D3(BJ)": -5.7, "r²SCAN-D4": -6.3, "ωB97M(2)": -8.3, "CCSD(T)": -7.5}, "spread_across_methods_in_powers_of_ten": 2.6, "in_ωB97M-V": {"set_by": "the saddle", "ΔH_kJ_per_mol": 98, "log10_of_the_prefactor_of_exp(−ΔH/RT)_per_s": 3.8}}, "300 °C": {"log10_of_the_rate_per_s": {"ωB97M-V": -5.1, "PBE0-D3(BJ)": -4.0, "r²SCAN-D4": -4.5, "ωB97M(2)": -6.2, "CCSD(T)": -5.5}, "spread_across_methods_in_powers_of_ten": 2.1, "in_ωB97M-V": {"set_by": "the saddle", "ΔH_kJ_per_mol": 97, "log10_of_the_prefactor_of_exp(−ΔH/RT)_per_s": 3.8}}, "400 °C": {"log10_of_the_rate_per_s": {"ωB97M-V": -3.7, "PBE0-D3(BJ)": -2.9, "r²SCAN-D4": -3.3, "ωB97M(2)": -4.7, "CCSD(T)": -4.1}, "spread_across_methods_in_powers_of_ten": 1.8, "in_ωB97M-V": {"set_by": "the saddle", "ΔH_kJ_per_mol": 96, "log10_of_the_prefactor_of_exp(−ΔH/RT)_per_s": 3.7}}}, "species": [{"species": "Rh(allyl)3", "name": "tris(allyl)rhodium", "formula": "C9H15Rh", "spin": "singlet", "spins_tried": ["singlet", "triplet", "quintet"], "starts_relaxed": {"by the learned potential": 54, "by DFT, until clearly higher": 5}, "in_PBE0-D3(BJ)": {"bonds_to_the_centre": [{"ligand": "allyl", "count": 2, "binds": "by 3 of its 3 possible donor atoms", "distances_Å": {"Rh–C": [2.123, 2.188, 2.199]}, "sum_of_those_bonds'_orders": 1.15, "ligand's_intrinsic_charge_e": -0.29}, {"ligand": "allyl", "count": 1, "binds": "by 3 of its 3 possible donor atoms", "distances_Å": {"Rh–C": [2.159, 2.199, 2.214]}, "sum_of_those_bonds'_orders": 1.09, "ligand's_intrinsic_charge_e": -0.24}], "angles_degrees": {"allyl–Rh–allyl": [117, 121, 123]}, "centre's_charge_e": {"intrinsic": 0.8, "Bader": 0.53}, "dipole_moment_D": 0.4, "highest_filled_level_eV": -5.99, "orbital_gap_eV": 5.68, "zero_point_energy_kJ_per_mol": 561.8, "entropy_at_298_K_J_per_mol_K": 432, "strongest_harmonic_infrared_bands_[cm⁻¹,km/mol]": [[552, 23], [929, 21], [3147, 44], [3152, 27], [3237, 40]], "atoms_Å": "Rh 0.000 0.000 0.000; C -0.925 1.067 1.672; C -1.582 1.341 0.456; C -2.160 0.294 -0.287; H -0.368 1.860 2.157; H -1.304 0.300 2.334; H -1.442 2.310 -0.012; H -2.658 -0.520 0.225; H -2.531 0.509 -1.282; C 0.153 -1.731 -1.373; C 0.521 -2.094 -0.071; C -0.383 -1.924 0.993; H 0.909 -1.728 -2.149; H -0.866 -1.863 -1.713; H 1.566 -2.280 0.151; H -0.024 -2.069 2.004; H -1.436 -2.128 0.843; C 0.834 1.337 -1.521; C 1.476 1.505 -0.281; C 2.141 0.416 0.313; H 1.264 0.684 -2.269; H 0.215 2.138 -1.908; H 1.271 2.391 0.310; H 2.671 -0.288 -0.320; H 2.528 0.520 1.319"}}, {"species": "H2", "name": "hydrogen", "formula": "H2", "smiles": "[H][H]", "spin": "singlet"}, {"species": "Rh(allyl)2H", "name": "bis(allyl)hydridorhodium", "formula": "C6H11Rh", "spin": "singlet", "spins_tried": ["singlet", "triplet", "quintet"], "starts_relaxed": {"by the learned potential": 46, "by DFT, until clearly higher": 7}, "in_PBE0-D3(BJ)": {"bonds_to_the_centre": [{"ligand": "allyl", "count": 2, "binds": "by 3 of its 3 possible donor atoms", "distances_Å": {"Rh–C": [2.123, 2.125, 2.182]}, "sum_of_those_bonds'_orders": 1.19, "ligand's_intrinsic_charge_e": -0.25}, {"ligand": "H", "count": 1, "distances_Å": {"Rh–H": 1.525}, "bond_order": 0.71, "relaxed_force_constant_N_per_m": 258, "ligand's_intrinsic_charge_e": -0.03}], "angles_degrees": {"H–Rh–allyl": [98], "allyl–Rh–allyl": [164]}, "centre's_charge_e": {"intrinsic": 0.53, "Bader": 0.38}, "dipole_moment_D": 0.23, "highest_filled_level_eV": -6.0, "orbital_gap_eV": 5.03, "zero_point_energy_kJ_per_mol": 392.9, "entropy_at_298_K_J_per_mol_K": 372, "strongest_harmonic_infrared_bands_[cm⁻¹,km/mol]": [[443, 21], [757, 31], [809, 22], [1548, 22], [3235, 28]], "atoms_Å": "Rh 0.000 0.000 0.000; C -0.764 1.156 1.685; C -0.492 1.981 0.586; C -1.080 1.702 -0.671; H -0.201 1.270 2.601; H -1.747 0.704 1.789; H 0.349 2.664 0.631; H -2.096 1.318 -0.724; H -0.772 2.287 -1.527; C 0.071 -1.609 -1.386; C 0.866 -1.922 -0.257; C 0.301 -1.904 1.024; H 0.553 -1.528 -2.351; H -0.970 -1.918 -1.422; H 1.946 -1.922 -0.361; H 0.934 -1.986 1.897; H -0.734 -2.208 1.160; H 0.895 0.550 -1.105"}}, {"species": "propene", "name": "propene", "formula": "C3H6", "smiles": "C=CC", "spin": "singlet"}], "run_times": ["search over shapes, conformers and spins, with the learned potential OrbMol-v2, 4 runs (2 to 25 atoms): 10 to 448 s each on 4 vCPUs (AMD EPYC).", "PBE0-D3(BJ) relaxations and vibrations, in the DFT code (25 atoms): 308 s on 16 vCPUs (AMD EPYC).", "single points in four functionals, with PBE0's charges and bond orders, in the DFT code, 2 runs (25 to 27 atoms): 114 to 168 s each on 16 vCPUs (AMD EPYC).", "PBE0-D3(BJ) relaxations and vibrations, in the DFT code, 2 runs (2 to 9 atoms): 3 to 12 s each on 4 vCPUs (AMD EPYC).", "single points in four functionals, with PBE0's charges and bond orders, in the DFT code, 2 runs (2 to 9 atoms): 10 to 27 s each on 4 vCPUs (AMD EPYC).", "PBE0-D3(BJ) relaxations and vibrations, in the DFT code (18 atoms): 353 s on 8 vCPUs (AMD EPYC).", "single points in four functionals, with PBE0's charges and bond orders, in the DFT code (18 atoms): 107 s on 8 vCPUs (AMD EPYC).", "PBE0 single points without and with spin–orbit coupling, in the DFT code, 3 runs (18 to 27 atoms): 12 to 20 s each on 8 vCPUs (AMD EPYC).", "CCSD(T) in a triple-zeta basis, and MP2 in a quadruple-zeta one, in the DFT code, 2 runs (25 to 27 atoms): 34 to 40 s each on one H200.", "PBE0 single points without and with spin–orbit coupling, in the DFT code, 2 runs (2 to 9 atoms): 3 to 4 s each on 4 vCPUs (AMD EPYC).", "CCSD(T) in a triple-zeta basis, and MP2 in a quadruple-zeta one, in the DFT code (2 atoms): 3 s on 4 vCPUs (AMD EPYC).", "CCSD(T) in a triple-zeta basis, and MP2 in a quadruple-zeta one, in the DFT code (18 atoms): 283 s on 16 vCPUs (AMD EPYC).", "CCSD(T) in a triple-zeta basis, and MP2 in a quadruple-zeta one, in the DFT code (9 atoms): 7 s on 8 vCPUs (AMD EPYC).", "search for the saddle point, with the learned potential OrbMol-v2 (27 atoms): 764 s on 4 vCPUs (AMD EPYC).", "PBE0-D3(BJ) saddle search and vibrations, in the DFT code (27 atoms): 184 s on 16 vCPUs (AMD EPYC)."]}